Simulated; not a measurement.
{"title": "A matched pair for the selective deposition of Mo: MoCl₅, with Et₂S₂ as the inhibitor, on Mo(110) and on Si₃N₄", "precursor": "MoCl₅ [molybdenum pentachloride]", "inhibitor": "Et₂S₂ [diethyl disulfide]", "series": ["Selective deposition: MoCl₅ [molybdenum pentachloride], after each inhibitor, on two surfaces. The first is bare Mo(110), and the second is amorphous Si₃N₄ with 4.3 NH₂ and 4.3 NH per nm²"], "method": "Plane-wave PAW DFT, on periodic slabs. Learned potentials quenched any glass and proposed the poses and paths, and r²SCAN+rVV10 refined the lowest, so it gives the structures, bond lengths and charges. The other functionals' energies are single points on those structures, with hybrids only where the slab has a gap. A lower pose or path may exist, and only a few sorts of first reaction were searched. On a layer those were up to three sorts at what is left of the surface, and one attack on the inhibitor.", "known_errors": "Such calculations failed our test of whether they predict a measured selectivity. A kinetic rule, which we fixed beforehand, turned their energies into a call of growth on one surface, on the other, or with no selectivity. It was right for 22 of 50 published cases (44%), where always saying “no selectivity” is right for 25. Of the 25 selective cases it got 6 and had 3 backwards, and it called 9 of the other 25 selective. Where all the functionals agreed it was right for 19 of 38. On 24 further cases it got 11, as does that same guess. This tests the slabs, the energies and that rule together, and says nothing of any one energy's accuracy. The simpler comparisons of rates that are given here weren't tested themselves, and neither they nor the methods' agreement should be read as a forecast of whether or where a film grows. Each surface is one small, ideal patch, which is taken to stay as it is. A rate is that of the most reactive site that was found, however scarce, so a face with few such sites can seem as reactive as one with many. Steps, grain boundaries, dirt, later reactions, the precursor's decomposition in the gas and the growth of nuclei are left out, so a ratio of first steps' rates isn't a film's selectivity. This method's transition states missed our check against measurements: r²SCAN+rVV10 put 18 of 19, mostly of small molecules on silicon and metals, lower against the gas than experiments do, and was off by 0.38 eV on average (76% of their mean size, or 3.7 decades in a rate at 250 °C), and rev-vdW-DF2 by 0.30 eV (59%). A second check judged r²SCAN+rVV10's mean errors by pass marks that we fixed beforehand. Its measurements are mostly of small molecules, and its desorptions mostly of weakly bound ones, near 200 K. The 55 free-energy barriers to desorption from metals were 22% off, mostly too high, which passes, but is no better than guessing one value for all (rev-vdW-DF2 was 30% off, mostly too low, and misses). Without Au and Ag r²SCAN+rVV10's error is 32%, which would miss. The 31 on bare oxides and graphite were 18% off, which passes (rev-vdW-DF2 was 29% off, and misses). The 20 prefactors of desorption were 1.5 decades off, mostly too high, which only just passes, but is no better than guessing one value for all. The 16 free-energy barriers to a first reaction on metals were 26% off, mostly too low, which misses (rev-vdW-DF2 was 26% off, mostly too low, and misses). The 14 free-energy barriers to a layer's decomposition on metals were 51% off, mostly too high, which misses, and is no better than guessing one value for all (rev-vdW-DF2 was 50% off, and misses). The worst was four times too high, in a perfect layer that left its fragments no free site, and 3 more layers gave no value. The 10 chances that a precursor reacts at a collision were 4.2 decades off, too high in 8, which misses, and is no better than guessing one value for all (rev-vdW-DF2 was 4.0 decades off, too high in 8, and misses). About half of those references are our estimates from the dose that saturates a face, whereas the calculation is for its best site. The 12 chances that H₂ or CH₄ reacts at a collision with a metal were 1.6 decades off, too high in 12, which passes (rev-vdW-DF2 was 1.0 decades off, too high in 10, and passes). The 43 full layers' densities were 27% off, which misses. On metals the outcome was right for 42 of 43 molecules that react on heating, and 18 of 27 that leave whole, which misses. Another 5 of its slowest cases hadn't ended. No rate was checked for a precursor of Mo, Ru or Hf, on a native oxide, or for any precursor on a layer. The Si₃N₄ slab isn't in its lowest form. The values here count from the slab as it was prepared, unless they say otherwise.", "definitions": "Energies are electronic ones, in eV, with no zero-point term. A binding energy, a top and a reaction energy count from the surface and the molecule apart, and are negative where they lie lower. A reaction's top is its highest saddle, or what stands in for one, and its products may lie higher still. Its barrier is that top above the whole molecule's bound state, as it's given. No barrier was searched between that state and the gas or a path's start, so the desorption barrier is taken as the binding's size. A reaction's values are those of the site where its path was followed, and its product may lie lower at another. A table of the fastest reaction's rates takes each method's own fastest at each temperature. But on a layer each reaction's way in from the gas was followed too, and gives the top where it's the harder step. A layer's loss counts from the intact layer, with any co-reactant apart. It's that of one of the better-held molecules, so a weaker one may go sooner, and the last ones later. A method that has no value for it is given r²SCAN+rVV10's in the fates. Those and the uptakes are a freshly dosed layer's, before any co-reactant. A star marks what is bound to the surface, and ·H a molecule or ligand that has taken up a hydrogen.", "rates": {"about": "Rates are by transition-state theory, from each named method's energies on r²SCAN+rVV10's structures, with a value for each temperature. The spread is the range of the methods' logarithms. rev-vdW-DF2 and optB88-vdW are close kin, so their agreement shows little. Gases are ideal, with their translation, rigid rotation, symmetry number and spin. Calculated vibrations are r²SCAN+rVV10's harmonic ones, of the whole molecule and of the surface's light atoms that it engages. A small imaginary one counts as real, and any under 50 cm⁻¹ is raised to that. Vibrations from the clean face are r²SCAN+rVV10's harmonic ones for the same sort of state without the inhibitor, so they leave out any entropy that crowding takes. Estimated vibrations come from a rule of ours, which turns a gas's rigid motions into soft vibrations and is fitted to calculated ones, so their prefactors are only typical ones. On 919 calculated states, most of them outside that fit, it misses the free energy's thermal part by 12% on average (about 13-fold in a rate at 280 °C), and by far more with bulky ligands, so it's shifted to match a like calculated state where there is one. Every site is taken to cover 0.2 nm², to match the calculated one, to ignore its neighbours and to trap each molecule that strikes it while it's empty. Desorption follows from that by detailed balance. “At once” marks a constant over kT/h, about 10¹³ s⁻¹, where this theory fails and no spread is given. A reaction's rate is how fast an unreacted site is converted for good, if that were its only reaction. A product can fall back until its by-product leaves, or until a further step uses it up, which is assumed to take a second. Only the time that a site spends unreacted is counted, so a rate can exceed that step's. A reaction with no barrier, whose product lies below the bound molecule, is taken straight from the gas, with no wait as that molecule, so its rate is an upper limit. A layer's group that leaves as a molecule counts as lost only once it's in the gas. The rate includes the wait for a molecule, so it can't exceed the collisions, and methods that all reach that limit may still differ on the barrier. Tunnelling, other conformers and a weakly bound molecule's free gliding are left out, so the spread isn't the whole error. These are single steps on an ideal face, and not rates of growth.", "celsius": [250, 400, 550], "pressures_Pa": {"inhibitor": 100}}, "surfaces": {"Mo(110)": {"is": "bare Mo(110)", "work_function_eV": {"r²SCAN+rVV10": 4.74}}, "Si₃N₄": {"is": "amorphous Si₃N₄ with 4.3 NH₂ and 4.3 NH per nm²", "note": "This is one patch of 1.2 nm² of one glass, whose sites differ from each other and from other patches'. Its top has tetrahedra that share an edge, which may be unusually reactive.", "slab's_band_edges_from_the_vacuum_eV": {"r²SCAN+rVV10": {"highest_filled": -4.53, "lowest_empty": -0.76}, "HSE06-D3(BJ)": {"highest_filled": -5.15, "lowest_empty": -0.75}}}}, "precursor_on_the_clean_surfaces": {"Mo(110)": {"cell": "1.12 nm², 64 atoms before the gas, 3×3 k-points and 510 eV", "doubts": ["Some of these results are doubtful; see the notes after them."], "whole_molecule": {"held_by": "4 bonds between its Mo and the face's Mo and 8 bonds between its Cl and the face's Mo", "shortest_distances_Å": {"its Mo to the face's Mo": 2.58, "its Cl to the face's Mo": 2.41}, "its_most_stretched_bond": "Mo–Cl, by 16%", "bader_charge_of_the_bound_molecule_e": -1.8, "binding_energy_eV": {"r²SCAN+rVV10": -6.78, "rev-vdW-DF2": -6.31, "optB88-vdW": -6.23, "spread": "0.55 eV (8%)"}, "vibrations": "calculated", "desorption": {"log10_prefactor_per_second_at_400_C": 17.4, "log10_rate_constant_per_second": {"r²SCAN+rVV10": [-46.6, -32.3, -23.3], "rev-vdW-DF2": [-42.0, -28.8, -20.4], "optB88-vdW": [-41.3, -28.2, -19.9], "spread": [5.3, 4.1, 3.4]}}}, "fastest_reaction_by_r²SCAN+rVV10_at_400_C": {"equation": "MoCl₅ → MoCl₄* + Cl*", "doubts": ["Some of these results are doubtful; see the notes after them."], "sort": "scission of its Mo–Cl bond", "bader_charge_of_the_gas's_atoms_at_its_end_e": -2.19, "reaction_energy_eV": {"r²SCAN+rVV10": -7.56, "rev-vdW-DF2": -6.98, "optB88-vdW": -6.85, "spread": "0.71 eV (9%)"}, "vibrations": "calculated", "notes_on_the_results": {"doubts": ["No barrier was found on the path to its product, so its rate is an upper limit."]}}, "notes_on_the_results": {"doubts": ["The search for poses also met a reacted state (MoCl₅ → MoCl₃* + Cl* + Cl*) at about -7.7 eV in r²SCAN+rVV10, below the bound molecule and every product on the surface that is given. No path to it is given, so the molecule may be held more firmly than these values and rates suggest."]}}, "Si₃N₄": {"cell": "1.16 nm², 105 atoms before the gas, 1×1 k-points and 510 eV", "doubts": ["Some of these results are doubtful; see the notes after them."], "whole_molecule": {"held_by": "1 bond between its Mo and the face's N and 2 hydrogen bonds between its Cl and the face's H", "shortest_distances_Å": {"its Mo to the face's N": 1.88, "its Cl to the face's H": 2.08}, "its_most_stretched_bond": "Mo–Cl, by 10%", "bader_charge_of_the_bound_molecule_e": -0.68, "binding_energy_eV": {"r²SCAN+rVV10": -2.49, "rev-vdW-DF2": -2.27, "optB88-vdW": -2.47, "HSE06-D3(BJ)": -2.83, "spread": "0.56 eV (22%)"}, "vibrations": "calculated", "desorption": {"log10_prefactor_per_second_at_400_C": 18.3, "log10_rate_constant_per_second": {"r²SCAN+rVV10": [-4.3, 0.8, 3.9], "rev-vdW-DF2": [-2.2, 2.4, 5.2], "optB88-vdW": [-4.1, 0.9, 4.1], "HSE06-D3(BJ)": [-7.5, -1.8, 1.9], "spread": [5.3, 4.2, 3.3]}}}, "fastest_reaction_by_r²SCAN+rVV10_at_400_C": {"equation": "N–H* + MoCl₅ → N–MoCl₄* + HCl", "sort": "exchange of its Cl with the face's N–H", "lengths_at_its_top_Å": {"N–H, parting": 3.25, "Mo–Cl, parting": 3.53, "Mo–N, forming": 1.92}, "vibrations": "calculated", "log10_prefactor_per_second_at_400_C": 12.4, "notes_on_the_results": {"doubts": ["At its path's end the HCl has given its proton to another atom, so its desorption energy includes its forming again."]}}, "other_reactions": [{"equation": "MoCl₅ → MoCl₅*, with new covalent bonds", "r²SCAN+rVV10": {"reaction_energy_eV": -1.59}, "notes_on_the_results": {"doubts": ["At 400 °C its product mostly falls back."]}}], "notes_on_the_results": {"doubts": ["One of the face's protons moved to, or well towards, another atom under the bound molecule. The binding includes that, and no barrier to it was searched for."]}}}, "inhibitor_on_the_clean_surfaces": {"Mo(110)": {"cell": "1.12 nm², 64 atoms before the gas, 3×3 k-points and 510 eV", "whole_molecule": {"held_by": "3 bonds between its S and the face's Mo", "shortest_distances_Å": {"its S to the face's Mo": 2.38}, "its_most_stretched_bond": "S–S, by 14%", "bader_charge_of_the_bound_molecule_e": -0.58, "binding_energy_eV": {"r²SCAN+rVV10": -2.41, "rev-vdW-DF2": -2.19, "optB88-vdW": -2.16, "spread": "0.25 eV (10%)"}, "vibrations": "calculated", "desorption": {"log10_prefactor_per_second_at_400_C": 17.2, "log10_rate_constant_per_second": {"r²SCAN+rVV10": [-5.4, -0.3, 2.8], "rev-vdW-DF2": [-3.3, 1.3, 4.2], "optB88-vdW": [-3.0, 4.4]}}}, "fastest_reaction_by_r²SCAN+rVV10_at_400_C": {"equation": "Et₂S₂ → C₂H₅S* + C₂H₅S*", "doubts": ["Some of these results are doubtful; see the notes after them."], "sort": "scission of its S–S bond", "bader_charge_of_the_gas's_atoms_at_its_end_e": -1.24, "reaction_energy_eV": {"r²SCAN+rVV10": -5.75, "rev-vdW-DF2": -5.26, "optB88-vdW": -5.19, "spread": "0.56 eV (10%)"}, "vibrations": "calculated", "notes_on_the_results": {"doubts": ["No barrier was found on the path to its product, so its rate is an upper limit."]}}, "log10_rate_of_the_fastest_reaction_per_site_per_second": {"r²SCAN+rVV10": [5.3, 5.3, 5.2], "rev-vdW-DF2": [5.3, 5.3, 5.2], "optB88-vdW": [5.3, 5.3, 5.2], "spread": [0.0, 0.0, 0.0]}}, "Si₃N₄": {"cell": "1.16 nm², 105 atoms before the gas, 1×1 k-points and 510 eV", "whole_molecule": {"held_by": "2 hydrogen bonds between its S and the face's H", "shortest_distances_Å": {"its S to the face's H": 2.51}, "bader_charge_of_the_bound_molecule_e": 0.01, "binding_energy_eV": {"r²SCAN+rVV10": -0.73, "rev-vdW-DF2": -0.66, "optB88-vdW": -0.87, "HSE06-D3(BJ)": -0.89, "ωB97M-V": -0.79, "spread": "0.23 eV (32%)"}, "vibrations": "calculated", "desorption": {"log10_prefactor_per_second_at_400_C": 16.7, "log10_rate_constant_per_second": {"r²SCAN+rVV10": [11.1, 12.4, 13.1], "rev-vdW-DF2": [11.7, 12.8, "at once"], "optB88-vdW": [9.7, 11.3, 12.3], "HSE06-D3(BJ)": [9.5, 11.2, 12.2], "ωB97M-V": [10.4, 11.9, 12.7], "spread": [2.2, null]}}}, "reactions": "None was found, of the sorts that are searched."}}, "inhibitor_layers": {"Mo(110)": {"form": "a layer of C₂H₅S from Et₂S₂, held by S–Mo bonds (Et₂S₂ → 2 C₂H₅S*)", "molecules_in_the_cell": 4, "molecules_per_nm2": 2.6, "height_Å": 5.1, "bonds_to_the_face": {"S–Mo": {"for_each_molecule": 6.0, "mean_Å": 2.46}}, "share_of_the_face_hidden_from_above": 0.94, "widest_opening_from_above_Å": 0.7, "widest_opening_with_one_missing_Å": 3.9, "energy_of_adding_the_first_eV": {"r²SCAN+rVV10": -5.86, "rev-vdW-DF2": -5.36, "optB88-vdW": -5.26, "spread": "0.60 eV (10%)"}, "loss_by_heat": {"equation": "C₂H₅S* → C₂H₅* + S*", "doubts": ["Some of these results are doubtful; see the notes after them."], "top_eV": {"rev-vdW-DF2": 0.46, "optB88-vdW": 0.5}, "reaction_energy_eV": {"rev-vdW-DF2": -0.61, "optB88-vdW": -0.57}, "vibrations": "calculated and estimated", "log10_rate_of_crossing_its_top_per_molecule_per_second": {"rev-vdW-DF2": [9.4, 10.2, 10.8], "optB88-vdW": [9.0, 10.6]}, "notes_on_the_results": {"doubts": ["By r²SCAN+rVV10 at 400 °C its product mostly falls back, so its rate of crossing is an upper limit on its decomposing by this path.", "In C₂H₅S* → C₂H₅* + S* nothing was followed to the gas. Its products lie where the path ended, which may be far above their lowest places. So the molecule may decompose nearly as fast as it crosses that top.", "The layer is crowded, in that its weakest molecule gains 1.1 eV less than a lone one in r²SCAN+rVV10. Any one molecule's loss can relieve that, so a fast loss may only thin the layer."]}}}, "Si₃N₄": {"no_layer": "No layer was built, since by r²SCAN+rVV10 the whole molecule leaves within a second even at 100 °C, and no reaction that was found would leave a lasting product within an hour at 1 kPa and up to 400 °C."}}, "precursor_on_a_full_layer": {"Mo(110)": {"note": "These take the layer as given, though r²SCAN+rVV10 doesn't show it to stay at 250 or 400 or 550 °C.", "cell": "1.54 nm², with 152 atoms in the slab and its layer, 2×2 k-points and a cutoff of 510 eV", "doubts": ["Some of these results are doubtful; see the notes after them."], "not_searched": ["No further reaction was searched, since in the learned potential the precursor reacts freely with the face itself."], "whole_molecule": {"held_by": "the charge that it has traded with the surface, with no bond or hydrogen bond, going by distances", "shortest_distances_Å": {"its Cl to an inhibitor's H": 2.47}, "bader_charge_of_the_bound_molecule_e": -0.89, "binding_energy_eV": {"r²SCAN+rVV10": -2.47, "rev-vdW-DF2": -1.97, "optB88-vdW": -2.26, "spread": "0.50 eV (20%)"}, "vibrations": "estimated", "desorption": {"log10_prefactor_per_second_at_400_C": 16.8, "log10_rate_constant_per_second": {"r²SCAN+rVV10": [-5.6, -0.6, 2.6], "rev-vdW-DF2": [-0.7, 5.7], "optB88-vdW": [-3.5, 1.0, 3.9]}}}, "fastest_reaction_by_r²SCAN+rVV10_at_400_C": {"equation": "MoCl₅ → MoCl₄* + Cl*", "doubts": ["Some of these results are doubtful; see the notes after them."], "sort": "scission of its Mo–Cl bond", "reaction_energy_eV": {"r²SCAN+rVV10": -4.88, "rev-vdW-DF2": -4.45, "optB88-vdW": -4.37, "spread": "0.51 eV (10%)"}, "vibrations": "from the clean face and estimated", "notes_on_the_results": {"doubts": ["No barrier was found on the path to its product, so its rate is an upper limit.", "That nothing hinders its way from the gas is the learned potential's finding alone.", "The search moved inhibitors by up to 3.0 Å across the face, and the energies include that. No barrier to those moves was calculated, so the layer may block more than this shows."]}}, "log10_rate_of_the_fastest_reaction_per_site_per_second": {"r²SCAN+rVV10": [4.1, 4.1, 4.0], "rev-vdW-DF2": [4.1, 4.1, 4.0], "optB88-vdW": [4.1, 4.1, 4.0], "spread": [0.0, 0.0, 0.0]}, "notes_on_the_results": {"doubts": ["The bound precursor is partly or wholly an ion, with no bond to the face or the layer. Such ions repel, so this binding holds only for about one to a cell, and doesn't show that they would fill the sites. No hybrid checked that transfer of charge, which semilocal functionals tend to overstate."]}}}, "precursor_on_a_layer_with_one_molecule_missing": {"Mo(110)": {"note": "These take the layer as given, though r²SCAN+rVV10 doesn't show it to stay at 250 or 400 or 550 °C.", "cell": "1.54 nm², with 136 atoms in the slab and its layer, 2×2 k-points and a cutoff of 510 eV", "doubts": ["Some of these results are doubtful; see the notes after them."], "not_searched": ["No further reaction was searched, since in the learned potential the precursor reacts freely with the face itself."], "whole_molecule": {"held_by": "bonding of its Mo to the face's Mo and bonding of its Cl to the face's Mo", "shortest_distances_Å": {"its Cl to the face's Mo": 2.45, "its Mo to the face's Mo": 2.57}, "height_of_its_Mo_above_the_undisturbed_layer's_highest_heavy_atom_Å": -1.7, "bader_charge_of_the_bound_molecule_e": -1.98, "binding_energy_eV": {"r²SCAN+rVV10": -6.76, "rev-vdW-DF2": -6.14, "optB88-vdW": -6.11, "spread": "0.65 eV (10%)"}, "vibrations": "estimated", "desorption": {"log10_prefactor_per_second_at_400_C": 18.1, "log10_rate_constant_per_second": {"r²SCAN+rVV10": [-45.8, -31.5, -22.5], "rev-vdW-DF2": [-39.8, -26.9, -18.7], "optB88-vdW": [-39.5, -26.7, -18.5], "spread": [6.3, 4.8, 4.0]}}}, "fastest_reaction_by_r²SCAN+rVV10_at_400_C": {"equation": "MoCl₅ → MoCl₄* + Cl*", "doubts": ["Some of these results are doubtful; see the notes after them."], "sort": "scission of its Mo–Cl bond", "lengths_at_its_top_Å": {"Mo–Cl, parting": 3.39}, "barrier_eV": {"r²SCAN+rVV10": 0.08, "rev-vdW-DF2": 0.07, "optB88-vdW": 0.01, "spread": "0.07 eV"}, "top_eV": {"r²SCAN+rVV10": -6.67, "rev-vdW-DF2": -6.07, "optB88-vdW": -6.1, "spread": "0.60 eV (9%)"}, "reaction_energy_eV": {"r²SCAN+rVV10": -6.9, "rev-vdW-DF2": -6.25, "optB88-vdW": -6.25, "spread": "0.65 eV (9%)"}, "vibrations": "from the clean face and estimated", "log10_prefactor_per_second_at_400_C": 13.2, "notes_on_the_results": {"doubts": ["By r²SCAN+rVV10 at 400 °C its product mostly falls back, so its rate rests on the assumed further step, and would be higher if that is quicker, as when its parts move apart on the metal or one of them desorbs.", "Its saddle wasn't followed down to the reactants and the products.", "The search moved inhibitors by up to 1.6 Å across the face, and the energies include that. No barrier to those moves was calculated, so the layer may block more than this shows."]}}, "log10_rate_of_the_fastest_reaction_per_site_per_second": {"r²SCAN+rVV10": [1.1, 0.9], "rev-vdW-DF2": [1.1, 0.8, 0.7], "optB88-vdW": [1.3, 1.0, 0.8]}, "notes_on_the_results": {"doubts": ["The search moved inhibitors by up to 2.2 Å across the face, and the energies include that. No barrier to those moves was calculated, so the layer may block more than this shows."]}}}, "comparison": {"about": "These are calculated steps on ideal slabs, and no forecast of whether or where a film grows, even where the methods agree. A rule that we built on such steps called 22 of 50 published cases of selective deposition rightly (44%), where always saying “no selectivity” gets 25. What follows comes from the same states as the rates above. The precursor's uptake is how often an empty site gains it for at least a second. Where the bound molecule stays that long, every collision is assumed to count, less any that a calculated saddle before that state turns back. Otherwise it's the collisions times the chance of its likeliest reaction that leaves its central atom there. It has a range where a product can fall back or carry that atom off, or where the whole molecule, if it ignored its neighbours, would fill most sites but leaves within a second, as the further step that uses that state up takes a second or no time. Where r²SCAN+rVV10 has a by-product leave within that second, its calculated exit is the further step, and gives no range. By our own criterion the inhibitor stays where a lone molecule takes the layer's form within 100 s at 100 Pa, and then can't return to the gas within a second. A form that loses an H to a metal, or an acidic one to a bare metallic nitride's N or a metal's adsorbed O (whose hop to the metal is assumed), stays instead unless it's over 0.2 eV uphill in free energy, with that H adsorbed or gone as H₂ at 0.1 Pa, and always where we lack the H's energy. The layer is then taken to be complete, unless heat removes one of its molecules, or takes one over the top of a scission on a metal (other than a β hydrogen's), within a second, which may only thin it, and the precursor then has no rate. Nor has it where a form that wouldn't last crosses such a top, or loses one of two fragments other than H, sooner than it returns to the gas. Otherwise, where no form stays the surface is taken to be clean, though a few molecules may still break there, and where only another form does, whose layer wasn't calculated, the precursor has no rate. A layer is full by our own cut-off on what a further molecule gains, and a missing molecule's site is as it was before the inhibitor came. Further bonds, cross-links and reactions of a molecule's leftover ligands are left out, and only a few sorts of loss were searched. A form that has given off a by-product is assumed not to return, though on a hydroxylated oxide it might, by taking a neighbouring OH's proton.", "the_inhibitor's_fate": {"Mo(110)": {"r²SCAN+rVV10": ["thins or decomposes", "thins or decomposes", "thins or decomposes"], "rev-vdW-DF2": ["thins or decomposes", "thins or decomposes", "thins or decomposes"], "optB88-vdW": ["thins or decomposes", "thins or decomposes", "thins or decomposes"]}, "Si₃N₄": {"r²SCAN+rVV10": ["doesn't stay", "doesn't stay", "doesn't stay"], "rev-vdW-DF2": ["doesn't stay", "doesn't stay", "doesn't stay"], "optB88-vdW": ["doesn't stay", "doesn't stay", "doesn't stay"], "HSE06-D3(BJ)": ["doesn't stay", "doesn't stay", "doesn't stay"], "ωB97M-V": ["doesn't stay", "doesn't stay", "doesn't stay"]}}, "log10_of_the_precursor's_uptake_on_Mo(110)_over_that_on_Si₃N₄": {"without the inhibitor": {"r²SCAN+rVV10": [0.0, 0.1, 0.5], "rev-vdW-DF2": [0.0, 0.5, "0.4 to 1.4"], "optB88-vdW": [0.0, 0.0]}}, "at_400_C": {"without the inhibitor": "By r²SCAN+rVV10, on Mo(110) the precursor binds by 6.8 eV and stays, and is assumed to be taken up at every collision, which is an upper limit, as any barrier on its way in is left out. On Si₃N₄ the precursor is taken up by reacting (N–H* + MoCl₅ → N–MoCl₄* + HCl), at about 10^4 s⁻¹. On Si₃N₄ that uptake is an empty site's, but most sites hold the whole molecule, and so react at about 10^2 s⁻¹. Its calculated uptake is within tenfold on the two by all 3 methods. It's over 1 s⁻¹ on both by all 3 methods."}}, "run_times": {"about": "Measured hours of all the calculations that this pair draws on, most of which other records share. A card is a GPU.", "programs": ["dft", "dft", "PET-MAD-S 1.6.0", "simple-dftd3 1.7"], "r²SCAN+rVV10": {"core_hours": 916.27}, "rev-vdW-DF2": {"core_hours": 87.68}, "optB88-vdW": {"core_hours": 99.1}, "HSE06-D3(BJ)": {"core_hours": 0.84, "card_hours": 0.07}, "ωB97M-V": {"core_hours": 5.66, "card_hours": 0.01}, "searches, and other runs": {"core_hours": 290.49, "card_hours": 0.1}}}